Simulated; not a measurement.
{"formula": "PbO2", "space_group": "P4_2/mnm", "property": "Seebeck coefficient against doping and temperature", "of": {"carriers": "electrons"}, "method": {"name": "Boltzmann equation at a constant relaxation time, on r²SCAN's bands with spin–orbit coupling", "program": "The DFT code and BoltzTraP2 26.3.1", "known_error": "In our tests on six undoped semimetals at 300 K, it had the wrong sign in four, and missed the measured coefficients by 9 to 177 μV/K. In later tests with the DFT code on ScAs and WSi₂, whose bands overlap by over 1 eV, it had the right signs, and missed their small coefficients by up to 7 μV/K. In our tests on 18 doped crystals with gaps under 1 eV in r²SCAN, it missed 76 measured coefficients by 24 μV/K in the median, and nine in ten by under 100."}, "notes": ["BoltzTraP2 interpolated the bands from 715 k-points that symmetry leaves distinct, and misses further points near the edges by about 1 meV.", "Each mass is that of one parabolic band with as many electrons and the same conductivity or Seebeck coefficient. Those are of the electrons alone, and count the undoped crystal's own among them.", "The values without an axis are for grains of all orientations side by side.", "While one sign of carrier conducts, the coefficient depends on how the relaxation time changes with energy, and not on its length. The second set of values has scattering in proportion to the density of states, which in doped crystals missed measurements by more, nearly always falling short, and sometimes had the wrong sign. Among undoped semimetals it had the measured sign in CoSi, NbP, NbAs, TaAs and ScAs, but on r²SCAN's bands not in Fe₂VAl.", "Doping only moves the Fermi level in the static crystal's bands, which is crude at 10²¹ per cm³. Phonon drag and polarons are left out, and whether the crystal can be so doped or so heated isn't calculated."], "caution": "Some of these results are doubtful; see the notes after them.", "values": {"net_doping_per_cm3": [1e+18, 1e+19, 1e+20, 1e+21], "seebeck_coefficient_microvolt_per_K": {"300 K": [-26, -30, -48, null], "600 K": [-22, -24, -37, null], "900 K": [-20, -21, -33, null]}, "seebeck_coefficient_with_scattering_by_density_of_states_microvolt_per_K": {"300 K": [-164, -160, -90, null], "600 K": [-97, -94, -62, null], "900 K": [-66, -65, -50, null]}, "seebeck_coefficient_by_axis_microvolt_per_K": {"a": {"300 K": [-27, -31, -48, null], "600 K": [-14, -16, -34, null], "900 K": [-11, -12, -27, null]}, "c": {"300 K": [-24, -27, -49, null], "600 K": [-35, -36, -42, null], "900 K": [-36, -37, -42, null]}}, "conductivity_over_relaxation_time_1e18_per_ohm_m_s": {"300 K": [9.3, 9.5, 13, null], "600 K": [15, 16, 18, null], "900 K": [21, 21, 23, null]}, "conductivity_over_relaxation_time_by_axis_1e18_per_ohm_m_s": {"a": {"300 K": [8.5, 8.7, 12, null], "600 K": [14, 15, 16, null], "900 K": [20, 20, 21, null]}, "c": {"300 K": [11, 11, 15, null], "600 K": [17, 18, 20, null], "900 K": [24, 24, 26, null]}}, "undoped_seebeck_coefficient_microvolt_per_K": {"300 K": -25, "600 K": -22, "900 K": -20}, "undoped_seebeck_coefficient_with_scattering_by_density_of_states_microvolt_per_K": {"300 K": -165, "600 K": -98, "900 K": -66}, "undoped_seebeck_coefficient_by_axis_microvolt_per_K": {"a": {"300 K": -26, "600 K": -14, "900 K": -10}, "c": {"300 K": -23, "600 K": -35, "900 K": -36}}, "undoped_conductivity_over_relaxation_time_1e18_per_ohm_m_s": {"300 K": 9.3, "600 K": 15, "900 K": 21}, "undoped_conductivity_over_relaxation_time_by_axis_1e18_per_ohm_m_s": {"a": {"300 K": 8.5, "600 K": 14, "900 K": 20}, "c": {"300 K": 11, "600 K": 17, "900 K": 24}}, "undoped_carriers_of_each_sign_per_cm3": {"300 K": 5.8e+19, "600 K": 1.1e+20, "900 K": 1.7e+20}, "fermi_level_above_the_conduction_band_bottom_eV": {"300 K": [0.02, 0.03, 0.07, null], "600 K": [0.08, 0.08, 0.12, null], "900 K": [0.15, 0.15, 0.19, null]}, "conductivity_mass_in_electron_masses": {"300 K": [0.26, 0.26, 0.25, null], "600 K": [0.25, 0.25, 0.25, null], "900 K": [0.26, 0.26, 0.26, null]}, "seebeck_mass_in_electron_masses": {"300 K": [0.81, 0.79, 0.55, null], "600 K": [0.41, 0.4, 0.33, null], "900 K": [0.29, 0.29, 0.27, null]}, "highest_power_factor_over_relaxation_time_1e10_W_per_m_K2_s": {"300 K": 3.1, "600 K": 2.9, "900 K": 5.5}, "doping_at_that_power_factor_per_cm3": {"300 K": 9e+19, "600 K": 2e+20, "900 K": 4e+20}, "seebeck_coefficient_at_that_power_factor_microvolt_per_K": {"300 K": -50, "600 K": -37, "900 K": -39}, "overlap_of_these_bands_eV": 0.02}, "structure": {"cell": {"a": 4.987, "c": 3.403}, "sites": [["Pb", "2a", 0, 0, 0], ["O", "4f", 0.3073, 0.3073, 0]], "relaxed_in": "r²SCAN", "starting_structure": "a calculated one from the Open Quantum Materials Database"}, "ground_state": {"method": "r²SCAN", "program": "dft", "energy_above_hull_meV_per_atom": 0, "magnetic_order": "none"}, "notes_on_the_results": {"notes": ["The undoped crystal's own electrons and holes change the coefficient by 10 μV/K or more up to 10²⁰ per cm³ at 300 K, up to 10²⁰ at 600 K and up to 10²⁰ at 900 K, and the second set's often at heavier doping and lower temperature too. Those values hang on the overlap, and on giving electrons and holes the same relaxation time. r²SCAN can close a real gap. HSE06 gives these bands a gap of 0.07 eV.", "The bands have an overlap of 0.02 eV, against a gap or overlap of under 0.05 eV without spin–orbit coupling. A narrow gap or an overlap can change much with the method, and these results with it.", "Within 0.3 eV of their bottom, the conduction bands have minima at a point near k = (0.07, 0.07, 0.03) (2 valleys). Here k is in the reciprocal axes of the conventional cell. Valleys with a barrier of under 15 meV between them count as one.", "If the real crystal has a gap, even HSE06 may leave it too narrow or closed, since the structure was relaxed without one, which can move the bonds that set it.", "The undoped values hang on the overlap, and the coefficient above all on the assumption that electrons and holes have the same relaxation time.", "A null Seebeck coefficient at one doping is where the Fermi level would lie over 0.5 eV beyond the overlap, which wasn't calculated.", "The highest power factor is sought among the dopings of 10¹⁷ to 10²¹ per cm³ that give the coefficient the carriers' own sign, and leave the Fermi level within 0.5 eV of the overlap. At 300, 600 and 900 K its coefficient is under 100 μV/K in size, so the carriers' own conduction of heat would leave a poor thermoelectric.", "The remaining notes are on the crystal's structure and ground state.", "The crystal's relaxation began in space group Pnnm with 6 atoms in the primitive cell, and ended within 0.03 Å of the higher symmetry of space group P4_2/mnm.", "The ground state's bands, in r²SCAN, touch or overlap only slightly, and that functional can close a real gap."]}, "run_times": {"this_property": ["r²SCAN+SOC single point with band energies, 4 runs (6 atoms, 588 k-points): from 9 s (bands at 213 k-points) to 10 s (bands at 91 k-points) on 16 vCPUs (AMD EPYC), summing to 37 s.", "BoltzTraP2, band interpolation and Boltzmann transport (6 atoms, 7 bands, 715 irreducible k-points): 35 s on 4 vCPUs (AMD EPYC).", "BoltzTraP2, band interpolation and search for valleys (6 atoms, 7 bands, 715 irreducible k-points): 31 s on 4 vCPUs (AMD EPYC).", "Together these used 14 vCPU-minutes."]}}